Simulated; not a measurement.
{"formula": "MgGa2SnAs4", "space_group": "I-42m", "property": "relaxed structure and formation energy", "method": {"name": "r²SCAN+rVV10", "program": "dft", "known_error": "On compounds with a large volume per atom in our tests, it missed measured formation enthalpies by 0.06 eV per atom and volumes by 1.7% on average. Its competing phases and elements may have used any of our builds. Put on one zero, their energies agreed within 0.13 meV per atom in nine of ten, but about one magnetic run in fifty ended in another state."}, "notes": ["A learned potential took the relaxation's first steps, and DFT finished it. No distortion of lower symmetry was looked for, except any that an order of spins or orbitals brings, so the crystal may be unstable against one.", "The values with spin–orbit coupling rest on a further run, with no atom moved. All the others leave it out.", "The hull is built from a list of measured and predicted phases of these elements, in the same method. Most of those were relaxed by a learned potential and then loosely by DFT, which in a few left the potential's cell as it was.", "Our list of phases has no other structure of this formula, so none was compared.", "With spin–orbit coupling a gap in r²SCAN+rVV10 is usually too narrow, so it needn't be nearer the real one than the gap without."], "caution": "Some of these results are doubtful; see the notes after them.", "values": {"formation_energy_eV_per_atom": -0.397, "energy_above_hull_meV_per_atom": 24, "cohesive_energy_eV_per_atom": 3.35, "band_gap_eV": 0.82, "gap_is_direct": true, "least_direct_gap_eV": 0.82, "density_g_per_cm3": 4.87, "volume_Å3_per_atom": 24.84, "magnetic_order": "none", "formation_energy_with_spin_orbit_eV_per_atom": -0.396, "band_gap_with_spin_orbit_eV": 0.72, "least_direct_gap_with_spin_orbit_eV": 0.72, "dimensions_of_bonding": 3, "is_polar": false, "nearest_neighbours_Å": {"Ga–As": 2.47, "Mg–As": 2.57, "Sn–As": 2.6}, "neighbours": {"Mg": "4 As at 2.57 Å [MgAs₄ tetrahedron, angles 105 to 112°]", "Ga": "4 As at 2.47 Å [GaAs₄ tetrahedron]", "Sn": "4 As at 2.60 Å [SnAs₄ tetrahedron]", "As": "2 Ga at 2.47 Å, 1 Mg at 2.57 Å and 1 Sn at 2.60 Å"}, "lowest_mixture_of_other_formulas": [{"formula": "GaAs", "space_group": "F-43m", "share_of_atoms": 0.5, "formation_energy_eV_per_atom": -0.441, "structure_is_from": "the Materials Project"}, {"formula": "MgSnAs2", "space_group": "I-42d", "share_of_atoms": 0.5, "formation_energy_eV_per_atom": -0.402, "structure_is_from": "the Materials Project"}], "energy_above_that_mixture_meV_per_atom": 24}, "structure": {"cell": {"a": 5.819, "c": 11.735}, "sites": [["Mg", "2a", 0, 0, 0], ["Ga", "4d", 0, 0.5, 0.25], ["Sn", "2b", 0, 0, 0.5], ["As", "8i", 0.2471, 0.2471, 0.1333]], "relaxed_in": "r²SCAN+rVV10", "before_relaxation": {"source": "a calculated one from the Alexandria database", "space_group": "I-42m", "cell": {"a": 5.915, "c": 11.92}, "sites": [["Mg", "2a", 0, 0, 0], ["Ga", "4d", 0, 0.5, 0.25], ["Sn", "2b", 0, 0, 0.5], ["As", "8i", 0.2466, 0.2466, 0.1329]]}}, "notes_on_the_results": {"notes": ["Through its 4 As, Mg shares corners with 8 Ga and 4 Sn. Through its 4 As, Ga shares corners with 4 Mg, 4 Ga (Ga–As–Ga 113°) and 4 Sn. Through its 4 As, Sn shares corners with 4 Mg and 8 Ga.", "The formation energy is relative to hcp Mg, α-Ga, grey Sn and grey As.", "No moments survive from a start with parallel spins.", "The band gap is direct, at Γ.", "At its size, the gap in r²SCAN+rVV10 is typically 20 to 40% too narrow, by our tests, and can be under half the real one."]}, "run_times": {"relaxation_and_ground_state": ["The learned potential PET-MAD, first guess at the structure, which DFT may not use (8 atoms): 13 s on 4 vCPUs (AMD EPYC).", "r²SCAN+rVV10 single point, 3 runs (8 atoms): from 14 s (200 k-points) to 35 s (75 k-points, spin-polarised) on 4 vCPUs, summing to 68 s.", "r²SCAN+rVV10 relaxation (8 atoms, 5×5×5 k-mesh, 5 steps): 42 s on 4 vCPUs (Intel Xeon).", "r²SCAN+rVV10 single point with band energies, 2 runs (8 atoms, 147 k-points): 9 s (bands at 3 k-points) and 59 s (bands at 70 k-points) on 4 vCPUs.", "r²SCAN+rVV10+SOC single point with band energies, 2 runs (8 atoms, 75 k-points): 7 s (bands at 8 k-points) and 15 s (with a search for the band edges over many further k-points) on 16 vCPUs (AMD EPYC).", "Together these used 19 vCPU-minutes."]}}